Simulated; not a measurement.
{"formula": "Y4SnSe2S", "space_group": "Imma", "property": "electric field gradients and quadrupole couplings", "method": {"name": "r²SCAN+rVV10", "program": "dft", "known_error": "In our tests on 74 crystals, 83 quadrupole couplings of various elements lay typically 10% from the measured ones, and within 25% four times in five, though small ones can be far off."}, "notes": ["The gradients are for atoms at rest. Vzz is the tensor's principal value of largest size. A coupling is the size of eQVzz/h, for the isotope's tabulated quadrupole moment Q (Stone, IAEA, INDC(NDS)-0833, 2021). A site's number counts its element's sites in the structure's order.", "Spin–orbit coupling is left out, which can move the gradients at and beside Sn. In our tests it moved some heavy elements' by next to nothing, and Bi's in Bi₂Se₃ by over half."], "caution": "Some of these results are doubtful; see the notes after them.", "structure": {"cell": {"a": 8.217, "b": 8.244, "c": 11.648}, "sites": [["Y", "8h", 0, 0.012, 0.748], ["Y", "8i", 0.244, 0.25, 0.5053], ["Sn", "4a", 0, 0, 0], ["Se", "4b", 0, 0, 0.5], ["Se", "4c", 0.25, 0.25, 0.25], ["S", "4d", 0.25, 0.25, 0.75]], "relaxed_in": "r²SCAN+rVV10", "starting_structure": "a calculated one from the Alexandria database"}, "values": {"sites": {"Y1": {"Vzz_1e21_V_per_m2": -4.8, "asymmetry": 0.12}, "Y2": {"Vzz_1e21_V_per_m2": 4.98, "asymmetry": 0.1}, "Sn": {"Vzz_1e21_V_per_m2": -0.9, "asymmetry": 0.84}, "Se1": {"Vzz_1e21_V_per_m2": -3.2, "asymmetry": 0.47}, "Se2": {"Vzz_1e21_V_per_m2": -3.96, "asymmetry": 0.23}, "S": {"Vzz_1e21_V_per_m2": -1.4, "asymmetry": 0.92, "Vzz_axis": "at 67° to its shortest bond (to Y)", "isotope": "33S", "quadrupole_coupling_size_MHz": 2.36, "highest_NQR_line_MHz": 1.33}}}, "ground_state": {"method": "r²SCAN+rVV10", "program": "dft", "energy_above_hull_meV_per_atom": 47, "magnetic_order": "none"}, "notes_on_the_results": {"notes": ["By Löwdin's projections, S's p orbital along the axis of Vzz holds 1.59 electrons, and the two across it 1.58 each on average. These counts move charge from anions to cations, so they compare only between sites with like neighbours, and to about 0.03 electron. In our tests an imbalance of under 0.2 electron followed the gradient poorly.", "At Y1, Y2, Sn, Se1 and Se2, a coarser mesh of k-points may change the gradient by up to a quarter, or by 0.04 × 10²¹ V/m² where it is small.", "Where the asymmetry is near 1, Vzz's sign and axis say little."]}, "run_times": {"this_property": ["r²SCAN+rVV10 single point with electric field gradients, 2 runs (16 atoms): 12 s (6×6×6 k-mesh) and 20 s (8×8×8 k-mesh) on 16 vCPUs (AMD EPYC).", "r²SCAN+rVV10 single point (16 atoms, 6×6×6 k-mesh): 40 s on 16 vCPUs (Intel Xeon).", "Together these used 19 vCPU-minutes."]}}